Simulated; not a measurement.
{"conductor": "RuAl (CsCl type)", "grain_boundary": "asymmetric 44.4° boundary (1 -11 5)/(-1 -1 1) (Σ21)", "series": ["Asymmetric high-angle grain boundaries in RuAl (CsCl type)", "The asymmetric 44.4° boundary (1 -11 5)/(-1 -1 1) (Σ21) in cubic conductors"], "method_of_the_energies": "Plane-wave PAW DFT in our DFT code, at 0 K, without vibrations or spin–orbit coupling. The periodic cell has 256 atoms, and two boundaries about 16 Å apart, which an inversion makes alike. r²SCAN relaxed its atoms (to 0.015 eV/Å, on a coarser mesh, and without the program's test for saddles) and its third vector. The energies are single points on a mesh of 18 k-points in the whole zone, in a single layer along the normal, with a Gaussian smearing of 0.15 eV extrapolated to none, and with the search for lower electronic states on. Those in PBEsol and RPBE are on r²SCAN's structures, scaled evenly to each method's own bulk volume. The plane waves fade out smoothly around 450 eV in r²SCAN, 450 eV in PBEsol and 450 eV in RPBE. The boundary's energy is the excess over the perfect crystal, on the same k-points in the plane, so that much of their error cancels.", "method_of_the_resistance": "Landauer transmission at zero bias between two semi-infinite perfect crystals, from plane-wave PAW DFT in our DFT code, in r²SCAN, PBEsol and LAK (the meta-GGA of Lebeda, Aschebrock and Kümmel), all on one structure. The junction's potential comes from a slab of 373 atoms, with about 15 Å or more of each crystal, k-points that span 38 Å or more, a Gaussian smearing of 0.1 eV and no search for lower electronic states. Each crystal's potential comes from a bulk run of its own. The plane waves fade out smoothly around 450 eV in r²SCAN, 360 eV in PBEsol and 570 eV in LAK. The conductance per area, G, is averaged over the electrons' energies at 300 K, with the atoms at rest, and is summed over 58 inequivalent k-points in r²SCAN, on a fixed mesh of 14×8. With G₁ and G₂ the perfect crystals' ballistic conductances, the specific resistance is 1/G − (1/G₁ + 1/G₂)/2, a formula that takes the arriving electrons' directions to be randomised. 1 fΩ m² is 10⁻¹⁵ Ω m². The junction is one boundary of the periodic cell, cut midway to the next on each side, and not relaxed again. The program's second, refined self-consistent run was left out.", "structure_found_by": "Learned potentials only proposed the structures. 4 independent searches, and one more from their best, made 15,889 trials on the learned NEP89 and PET-MAD-XS, many with annealing, that varied the grains' slide and the boundary's number of atoms, and exchanged unlike atoms, at the crystal's own composition. The learned PET-MAD ranked the best, and another learned potential annealed the lowest again. r²SCAN relaxed 15 candidates, and this is the lowest that ended soundly, as the relaxation's mesh ranked them. No larger repeat was tried, and the search kept the boundary to a layer about 10 Å thick.", "tests": "These tests began from our usual meshes, which have a single layer of k-points along the normal. We tested one randomly drawn high-angle boundary in each of nine conductors, in r²SCAN. Grains about 1.7 times as thick changed the energy by at most 3%. Outside MoSi2, they changed the resistance by 4% in Cu and by under 2% in the rest. In six, 18 Å of each crystal in place of 11, and a finer sum over k-points, each changed the resistance by under 1%. MoSi2's changed by 7% with a longer slab and by 2% with a finer sum. Searches twice as long, from other seeds, changed the energy by at most 1.9% for eight boundaries in elemental metals and eight in compounds, but two of their resistances by 5 and 9%. For one boundary each in CoAl, RhAl, IrAl, NiSi and NiSi2, 22 Å of each crystal in place of 15 changed the resistance by at most 0.4%, though a crystal's potential had strayed by up to 0.5 eV. On 15 ordered grain boundaries in 11 conductors, 25 Å of each crystal in the slab changed the resistance by at most 0.5%. As a second code, SIESTA with TBtrans repeated 21 of our smaller general boundaries and faults in PBEsol, on the same structures and by the same formula. Of those, 9 had guests, and all were drawn at random. Our DFT code's whole resistance differed from SIESTA's by a median 0.9%, and by at most 19%.", "lab_check": "We found no usable measurement of the resistance of a boundary or fault in such a compound. On elemental metals' clean boundaries this method missed its lab check, as in earlier studies, since real polycrystals resisted up to several times as much. These energies haven't been compared with measurements.", "geometry": {"chosen": "At random, from the boundaries with unlike planes on the two sides that fit a small periodic cell, are turned by over 15° and lie over 10° from a symmetric one, leaving out those near Σ3 to Σ11. It stands for a general boundary, but isn't a draw from a real film's.", "lower grain": {"plane": "(1 -11 5)", "along_x": "[-1 -1 -2]"}, "upper grain": {"plane": "(-1 -1 1)", "along_x": "[-1 -1 -2]"}, "disorientation_deg": 44.4, "that_smallest_equivalent_rotation's_axis_from_the_boundary's_normal_deg": 90, "sigma": 21, "largest_strain_of_either_grain_in_the_plane_percent": 0.0, "r²SCAN_lattice_constants_A": [2.983, 2.983, 2.983]}, "doubts": ["Some of these results are doubtful; see the notes after them."], "energy_J_m2": {"r²SCAN": 1.81, "PBEsol": 1.8, "RPBE": 1.61}, "resistance": {"r²SCAN": {"specific_resistance_fOhm_m2": 1.47, "conductance_per_fOhm_m2": 0.4533, "perfect_crystal's_ballistic_conductance_per_fOhm_m2": {"lower grain": 1.33, "upper grain": 1.38}, "percent_of_channels_reflected": {"lower grain": 66.0, "upper grain": 67.2}, "percent_that_must_reflect_for_want_of_a_channel_at_the_same_wavevector_of_this_cell": {"lower grain": 2.0, "upper grain": 6.0}, "change_in_the_resistance_on_every_other_k_point_percent": 0.1}, "PBEsol": {"specific_resistance_fOhm_m2": 1.37, "conductance_per_fOhm_m2": 0.4743, "perfect_crystal's_ballistic_conductance_per_fOhm_m2": {"lower grain": 1.34, "upper grain": 1.39}, "percent_of_channels_reflected": {"lower grain": 64.6, "upper grain": 65.8}, "percent_that_must_reflect_for_want_of_a_channel_at_the_same_wavevector_of_this_cell": {"lower grain": 2.0, "upper grain": 5.0}, "change_in_the_resistance_on_every_other_k_point_percent": 0.1}, "LAK": {"specific_resistance_fOhm_m2": 1.59, "conductance_per_fOhm_m2": 0.429, "perfect_crystal's_ballistic_conductance_per_fOhm_m2": {"lower grain": 1.33, "upper grain": 1.38}, "percent_of_channels_reflected": {"lower grain": 67.7, "upper grain": 68.9}, "percent_that_must_reflect_for_want_of_a_channel_at_the_same_wavevector_of_this_cell": {"lower grain": 2.0, "upper grain": 6.0}, "change_in_the_resistance_on_every_other_k_point_percent": 0.4}}, "its_range_across_methods_as_percent_of_their_mean": 14.8, "resistivity_that_one_such_boundary_across_a_line_every_10_nm_would_add_uOhm_cm": {"r²SCAN": 14.7, "PBEsol": 13.7, "LAK": 15.9}, "resistance_over_that_of_a_wall_that_scatters_every_electron_at_random": {"r²SCAN": 2.0, "PBEsol": 1.9, "LAK": 2.2}, "copper_by_the_same_methods": {"of": "the same boundary", "specific_resistance_fOhm_m2": {"r²SCAN": 0.205, "PBEsol": 0.205, "LAK": 0.212}, "this_one's_over_that": {"r²SCAN": 7.2, "PBEsol": 6.7, "LAK": 7.5}}, "another_form_of_this_boundary": {"about": "In r²SCAN, the highest form on which one of the searches ended, as the relaxation's mesh ranked them.", "energy_J_m2": 1.81, "specific_resistance_fOhm_m2": 1.31}, "the_boundary": {"about": "In r²SCAN, against the perfect crystal with as many atoms. An atom is disturbed if its dozen or so nearest neighbours lie, as a root mean square, over 0.26 Å from their places on either side, where one of the wrong element counts as missing.", "repeat's_area_A2": 107.9, "excess_volume_A3_per_A2": 0.34, "disturbed_atoms_per_nm2": 40.8, "thickness_of_their_layer_A": 6.6, "change_in_pairs_within_2.78_A_per_nm2": {"Al–Al": 13.0, "Al–Ru": -35.2, "Ru–Ru": 13.9}, "shortest_distances_A": {"Al–Al": {"here": 2.55, "in_the_bulk": 2.98}, "Al–Ru": {"here": 2.32, "in_the_bulk": 2.58}, "Ru–Ru": {"here": 2.43, "in_the_bulk": 2.98}}, "roomiest_hole's_distance_to_its_atoms_A": {"here": 2.13, "in_the_bulk": 1.67}}, "structure": {"repeat_in_the_plane_A": [[7.3069, 0.0, 0.0], [3.6535, 14.7653, 0.0]], "lower_crystal": {"fills_the_heights_below_A": -0.061, "vectors_A": [[-7.3069, 0.0, 0.0], [3.6534, -14.7653, 0.0], [-1.2178, 2.712, 0.246]], "atoms_A": [["Ru", 2.436, -0.603, 0.615], ["Al", 0.0, 0.0, 0.0]]}, "atoms_between_A": [["Al", 0.0, 0.0, 0.0], ["Ru", 8.531, 8.724, 0.117], ["Al", 6.075, 2.723, 0.273], ["Ru", 7.314, 11.45, 0.349], ["Al", 4.858, 5.417, 0.515], ["Ru", 6.092, 14.165, 0.609], ["Al", 3.653, 8.133, 0.753], ["Ru", 1.213, 2.114, 0.882], ["Al", 9.744, 10.848, 0.976], ["Ru", 7.298, 4.828, 1.117], ["Al", 8.541, 13.554, 1.216], ["Ru", 6.094, 7.522, 1.336], ["Al", 3.658, 1.504, 1.481], ["Ru", 4.882, 10.238, 1.572], ["Al", 2.422, 4.234, 1.722], ["Ru", 3.673, 12.96, 1.812], ["Al", 8.517, 6.911, 1.989], ["Ru", 6.092, 0.92, 2.106], ["Al", 7.312, 9.644, 2.186], ["Ru", 4.848, 3.619, 2.38], ["Al", 6.101, 12.358, 2.438], ["Ru", 3.638, 6.309, 2.606], ["Al", 1.215, 0.303, 2.715], ["Ru", 2.42, 9.028, 2.825], ["Al", 7.276, 3.039, 2.972], ["Ru", 8.527, 11.76, 3.077], ["Al", 6.084, 5.709, 3.225], ["Ru", 7.339, 14.449, 3.309], ["Al", 4.884, 8.408, 3.403], ["Ru", 2.424, 2.432, 3.553], ["Al", 3.68, 11.166, 3.614], ["Ru", 8.517, 5.083, 3.862], ["Al", 9.797, 13.87, 3.883], ["Ru", 7.289, 7.843, 4.044], ["Al", 4.829, 1.831, 4.228], ["Ru", 6.104, 10.556, 4.266], ["Al", 3.627, 4.467, 4.536], ["Ru", 4.918, 13.275, 4.556], ["Al", 2.37, 7.165, 4.695], ["Ru", 7.26, 1.271, 4.832], ["Al", 8.459, 9.983, 4.925], ["Ru", 6.057, 3.887, 5.175], ["Al", 7.3, 12.641, 5.23], ["Al", 2.392, 0.673, 5.252], ["Ru", 4.832, 6.585, 5.284], ["Ru", 3.587, 9.316, 5.396], ["Al", 1.249, 3.284, 5.67], ["Ru", 9.814, 12.06, 5.714], ["Al", 7.316, 6.032, 5.828], ["Ru", 8.55, 14.724, 5.983], ["Al", 6.023, 8.763, 6.074], ["Al", 4.872, 11.321, 6.249], ["Al", 3.725, 14.28, 6.528], ["Ru", 3.597, 2.508, 6.534], ["Ru", 2.358, 5.328, 6.718], ["Ru", 8.371, 8.198, 6.785], ["Al", 6.044, 2.072, 7.026], ["Al", 3.477, 7.588, 7.146], ["Al", 4.679, 4.696, 7.199], ["Ru", 7.16, 11.018, 7.297], ["Ru", 6.217, 14.212, 7.325], ["Al", 9.676, 10.165, 7.401], ["Al", 9.071, 12.852, 7.777], ["Ru", 5.984, 6.74, 7.85], ["Ru", 1.074, 1.989, 7.928], ["Ru", 4.763, 9.465, 8.164], ["Ru", 4.503, 12.555, 8.337], ["Ru", 4.635, 0.333, 8.491], ["Al", 8.446, 6.515, 8.51], ["Al", 7.14, 4.212, 8.846], ["Al", 7.163, 8.921, 8.98], ["Al", 3.312, 2.375, 9.084], ["Al", 7.167, 0.101, 9.198], ["Ru", 3.779, 6.377, 9.217], ["Al", 7.011, 12.799, 9.341], ["Al", 3.37, 10.831, 9.646], ["Ru", 2.226, 4.506, 9.772], ["Ru", 2.296, 8.555, 9.783], ["Ru", 5.86, 2.25, 9.801], ["Ru", 2.228, 0.165, 9.955], ["Ru", 5.884, 10.786, 10.149], ["Ru", 9.462, 12.923, 10.178], ["Ru", 6.047, 6.539, 10.267], ["Al", 0.979, 2.292, 10.758], ["Al", 4.661, 4.346, 10.832], ["Al", 4.641, 8.693, 10.883], ["Al", 8.311, 10.718, 10.993], ["Al", 4.655, 12.885, 11.002], ["Al", 4.606, 0.22, 11.054], ["Al", 8.533, 6.552, 11.089], ["Ru", 7.092, 4.48, 11.542], ["Ru", 7.082, 8.575, 11.65], ["Ru", 3.413, 2.34, 11.651], ["Ru", 7.102, 0.231, 11.755], ["Ru", 3.567, 6.538, 11.773], ["Ru", 7.101, 12.847, 11.853], ["Ru", 3.431, 10.76, 11.963], ["Al", 5.875, 2.349, 12.531], ["Al", 2.222, 4.412, 12.542], ["Al", 2.217, 8.625, 12.611], ["Al", 2.226, 0.22, 12.621], ["Al", 5.91, 10.734, 12.718], ["Al", 9.53, 12.899, 12.746], ["Al", 5.925, 6.532, 12.822], ["Ru", 0.997, 2.338, 13.403], ["Ru", 4.661, 4.427, 13.434], ["Ru", 4.661, 8.639, 13.498], ["Ru", 8.378, 6.52, 13.522], ["Ru", 4.662, 0.247, 13.539], ["Ru", 8.334, 10.743, 13.553], ["Ru", 4.676, 12.878, 13.563], ["Al", 7.098, 4.414, 14.268], ["Al", 3.425, 2.339, 14.286], ["Al", 7.102, 8.635, 14.305], ["Al", 7.113, 0.234, 14.349], ["Al", 3.49, 6.535, 14.413], ["Al", 7.122, 12.869, 14.423], ["Al", 3.476, 10.765, 14.486], ["Ru", 2.226, 4.424, 15.157], ["Ru", 5.878, 2.332, 15.171], ["Ru", 2.226, 8.648, 15.212], ["Ru", 2.234, 0.215, 15.23], ["Ru", 5.918, 10.753, 15.288], ["Ru", 5.926, 6.53, 15.29], ["Ru", 9.56, 12.886, 15.295], ["Al", 1.004, 2.328, 16.022], ["Al", 4.651, 4.423, 16.037], ["Al", 4.647, 8.65, 16.074], ["Al", 4.679, 0.212, 16.092], ["Al", 8.364, 6.54, 16.109], ["Al", 8.36, 10.767, 16.147], ["Al", 4.7, 12.862, 16.161]], "upper_crystal": {"fills_the_heights_above_A": 16.522, "vectors_A": [[-3.6535, -2.1093, 0.0], [0.0, -4.2187, 0.0], [1.2178, 2.1093, 1.7223]], "atoms_A": [["Ru", 7.114, 0.212, 16.953], ["Al", 4.679, 0.212, 16.092]]}}, "notes_on_the_results": {"doubts": ["In r²SCAN another form, within 0.01 J/m² of this one, resists 11% less.", "In r²SCAN, PBEsol and LAK: a crystal's potential in the slab strays from its bulk's by over 0.15 eV somewhere, so the slab may be too short."]}, "run_times": ["r²SCAN relaxation of the bulk, in our DFT code (2 atoms): 8 s on 16 vCPUs (AMD EPYC).", "search for the boundary's low forms, on the learned potentials NEP89, PET-MAD-XS and PET-MAD, 5 runs: 6,009 to 6,049 s each on 32 vCPUs (AMD EPYC, Intel Xeon).", "anneals by molecular dynamics, and relaxations with a learned potential, and not DFT, 3 runs (242 to 256 atoms): 326 to 395 s each on one shared H100.", "r²SCAN relaxation of a form of the boundary, in our DFT code, 15 runs (242 to 264 atoms): 12 to 19 s each on one H100.", "r²SCAN single points of the grains' perfect crystals, in our DFT code, 2 runs (2 atoms): 7 to 20 s each on one H100.", "r²SCAN single point of the bicrystal, in our DFT code, 2 runs (242 to 256 atoms): 128 to 147 s each on one H100.", "PBEsol relaxation of the bulk, in our DFT code (2 atoms): 6 s on 16 vCPUs (AMD EPYC).", "PBEsol single point of the bicrystal, in our DFT code (256 atoms): 50 s on one H100.", "PBEsol single points of the grains' perfect crystals, in our DFT code (2 atoms): 13 s on one H100.", "RPBE relaxation of the bulk, in our DFT code (2 atoms): 6 s on 16 vCPUs (AMD EPYC).", "RPBE single point of the bicrystal, in our DFT code (256 atoms): 46 s on one H100.", "RPBE single points of the grains' perfect crystals, in our DFT code (2 atoms): 14 s on one H100.", "r²SCAN transmission in our DFT code, 2 runs (366 to 373 atoms): 271 to 302 s each on one H100.", "PBEsol transmission in our DFT code (373 atoms): 223 s on one H100.", "LAK transmission in our DFT code (373 atoms): 395 s on one H100."]}